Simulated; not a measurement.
{"formula": "CaC", "space_group": "P4/mmm", "property": "band gap", "method": {"name": "HSE06, without phonons or spin–orbit coupling", "program": "dft", "known_error": "In our tests HSE06 closed several narrow gaps, of up to 0.3 eV, and an optical one of 0.75 eV. A zero can also be false where the real crystal has a lower symmetry."}, "caution": "The crystal's structure or ground state is in some doubt; see the notes after the results.", "values": {"band_gap_eV": 0.0}, "structure": {"cell": {"a": 3.723, "c": 6.246}, "sites": [["Ca", "1a", 0, 0, 0], ["Ca", "1d", 0.5, 0.5, 0.5], ["C", "2g", 0, 0, 0.3973]], "relaxed_in": "r²SCAN", "starting_structure": "a calculated one from the Alexandria database"}, "ground_state": {"method": "r²SCAN", "program": "dft", "energy_above_hull_meV_per_atom": 130, "band_gap_eV": 0.0, "magnetic_order": "none"}, "notes_on_the_results": {"notes": ["The remaining notes are on the crystal's structure and ground state.", "Another structure of this formula, one from OQMD in space group C2/m, lies 13 meV per atom below the crystal."]}, "run_times": {"this_property": ["HSE06 single point with band energies (4 atoms, 245 k-points, bands at 9 k-points): 11 s on 16 vCPUs (Intel Xeon)."]}}